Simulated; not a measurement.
{"formula": "BeTe", "space_group": "F-43m", "property": "the electronic and static permittivities, Born charges and optical vibrations at Γ", "method": {"name": "the dielectric response, starting from the crystal as relaxed in r²SCAN", "program": "our DFT code", "run_in": "r²SCAN", "as_run": ["Our DFT code calculated the response to a field and the vibrations at Γ by perturbation theory in r²SCAN, for the relaxed crystal. The k-mesh may be coarse for the vibrations. It wasn't refined further, since a small error in their forces would change the static permittivity by under 4%."], "by_quantity": ["birefringence: r²SCAN, of the electrons alone, at long wavelengths; in size", "refractive index: r²SCAN, of the electrons alone, at long wavelengths"], "in_general": "Perturbation theory gives the electronic permittivity and, except in most magnets, the Born charges. Where it can't take the ground state's functional, another stands in. Harmonic vibrations give the ions' part. Against measurements, r²SCAN's electronic permittivity was typically 5% off (HSE06's 2%), at worst 31% high or 66% low, and the top frequency 3%. Across 120 crystals, r²SCAN's static permittivity was typically 4% off below 20, and 21% above. Our DFT code gives the electrons' response and force constants. A repeat uses VASP. Our own scripts take slopes where runs give only forces or Berry phases, impose symmetry and sum rules, find the modes, and apply Gonze and Lee's formulas."}, "notes": ["Our DFT code calculated the response to a field and the vibrations at Γ by perturbation theory in r²SCAN, for the relaxed crystal. The k-mesh may be coarse for the vibrations. It wasn't refined further, since a small error in their forces would change the static permittivity by under 4%."], "values": {"electronic_permittivity": 6.88, "static_permittivity": 8.2, "refractive_index": 2.623, "birefringence": 0, "lowest_optical_vibration_at_Γ_in_cm⁻¹": 456, "highest_vibration_at_Γ_without_the_longitudinal_shift_in_cm⁻¹": 456, "highest_vibration_at_Γ_with_the_longitudinal_shift_in_cm⁻¹": 497}, "structure": {"cell": {"a": 5.658}, "sites": [["Be", "4a", 0, 0, 0], ["Te", "4c", 0.25, 0.25, 0.25]], "relaxed_in": "r²SCAN", "starting_structure": "a calculated one from the Materials Project"}, "notes_on_the_results": {"notes": ["Electronic permittivity ε∞, with the ions held: 6.88. Well below the gap and above the vibrations, the mean gives a refractive index of 2.623.", "Born charges in e, as means over directions: Be +1.44, Te −1.44.", "Static permittivity, with the ions free and the cell held: 8.18. The ions' part comes from the vibration at 456 cm⁻¹, whose kinetic energy is 93% Be.", "Optical vibrations at Γ, without the longitudinal shift, in cm⁻¹: 456* (×3). Those marked * are infrared-active. With the field that a long polar wave brings, the highest frequency in any direction is 497 cm⁻¹."]}, "run_times": {"this_calculation": ["Our DFT code, r²SCAN DFPT Γ-point phonons, permittivity and Born charges with their ground state (2 atoms, 6×6×6 k-mesh, 6×6×6 k-mesh for the field's response in a reduced basis): 18 s on 4 vCPUs (Intel Xeon)."]}}